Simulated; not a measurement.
{"formula": "Hf4SiC2", "space_group": "Cmcm", "property": "Bader charges", "method": {"name": "r²SCAN, with Bader's analysis of the density", "program": "our DFT code", "known_error": "In our tests on over 100 crystals, our DFT code's and VASP's mean charges of an element differed by 0.01 e in the median, and by about 0.3 e at most, in perchlorates, where our DFT code's match a calculation with all the electrons."}, "notes": ["Sites are numbered by element in the order of the structure's list, and are given only where an element's atoms differ by 0.05 e or more.", "A Bader charge is not an oxidation state: in a salt it's usually smaller, and in an alloy it also counts how the atoms share the space.", "Our own script averages the atoms' charges, and gives any maximum of the density on a bond between two like atoms of a non-metal or metalloid to those atoms.", "Electrons between the atoms, as in an electride, count as an atom's unless the density has a maximum there.", "The values leave out spin–orbit coupling."], "values": {"mean_charges_e": {"Hf": 1.58, "Si": -1.86, "C": -2.22}, "charges_of_unlike_sites_e": {"Hf1": 1.85, "Hf2": 1.34, "Hf3": 1.57}, "mean_basin_volumes_Å3": {"Hf": 13.8, "Si": 23.7, "C": 14.5}, "electrons_outside_the_atoms_per_formula_unit": 0.03}, "structure": {"cell": {"a": 3.379, "b": 11.089, "c": 11.523}, "sites": [["Hf", "4a", 0, 0, 0], ["Hf", "4c", 0, 0.4267, 0.25], ["Hf", "8f", 0, 0.2642, 0.6091], ["Si", "4c", 0, 0.1082, 0.25], ["C", "8f", 0, 0.364, 0.0611]], "relaxed_in": "r²SCAN", "starting_structure": "a calculated one from the Alexandria database"}, "ground_state": {"method": "r²SCAN", "program": "our DFT code", "energy_above_hull_meV_per_atom": 66, "magnetic_order": "none"}, "notes_on_the_results": {"notes": ["The density has maxima away from the nuclei, whose 0.03 electrons per formula unit belong to no atom."]}, "run_times": {"this_property": ["Our DFT code, r²SCAN single point with Bader charges (14 atoms, 450 k-points): 31 s on 16 vCPUs (AMD EPYC)."]}}